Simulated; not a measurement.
{"formula": "Al4C3", "space_group": "R-3m", "property": "a calculation that gave no result", "of": {"calculation": "a search for hops in a learned potential", "settings": {"ion": "Al", "by": "interstitial"}}, "method": {"name": "a search for hops in a learned potential, for the crystal as relaxed in r²SCAN", "program": "UPET 0.3.1, and the DFT code"}, "notes": ["The remaining notes are on the crystal's structure and ground state.", "The gap in r²SCAN is typically 20 to 30% too narrow, by our tests."], "caution": "Some of these results are doubtful; see the notes after them.", "structure": {"cell": {"a": 3.337, "c": 24.948}, "sites": [["Al", "6c", 0, 0, 0.1301], ["Al", "6c", 0, 0, 0.2935], ["C", "3a", 0, 0, 0], ["C", "6c", 0, 0, 0.2168]], "relaxed_in": "r²SCAN", "starting_structure": "a measured one from the Crystallography Open Database"}, "ground_state": {"method": "r²SCAN", "program": "dft", "energy_above_hull_meV_per_atom": 0, "magnetic_order": "none"}, "notes_on_the_results": {"notes": ["No barrier is given for interstitial Al, since the search in the learned potential failed to reach the saddle of a hop that may decide the barrier, and a second search, in PET-OMat, gave no sound path either. So DFT had no sound path to calculate. The search ran in the learned potential PET-MAD, in a supercell of 112 atoms that repeats every 11.3 Å, with the crystal's lattice held. The interstitial and its saddles were then relaxed again in a cell of 224 atoms (13.3 Å), whose energies are given. The potential has no notion of charge. The interstitial can rest in several forms. Form A is at (0.33, 0.67, 0.09), with 3 C at 1.96 Å and 6 Al at 2.44 to 2.48 Å. Form B, which is 0.20 eV higher, is a pair of Al atoms 2.40 Å apart that share one Al1 site. Form C, which is 0.43 eV higher, is at (0.33, 0.67, 0.17), with 6 C at 2.19 Å and 6 Al at 2.39 Å. Energies are counted from the interstitial's lowest form. The interstitial's lowest hops are one from form B to form C, of 0.89 Å along ⟨2 −1 2⟩, with its saddle at 0.43 eV; one from form A to form A, in which 2 atoms move together, by 2.24 and 2.24 Å, at 0.95 eV; one from form B to form C, in which 2 atoms move together, by 2.97 and 0.89 Å, at 1.17 eV; one from form B to form B, in which 3 atoms move together, by 2.99, 0.89 and 0.89 Å, at 1.17 eV; one from form C to form C, of 3.34 Å along a, at 1.18 eV. Of 40 candidate hops, 25 were followed to a saddle. As the potential relaxes them, without DFT, the hops that it followed to a saddle cross the crystal in the ab plane at 0.95 eV, which is at best an upper limit. That figure doesn't count as a value. Halfway along, and roughly relaxed by the potential in the smaller cell, one hop whose saddle wasn't reached lies at 0.54 eV. The search broke down there, so that is no result. The search was then repeated with PET-OMat as the potential. As the potential relaxes them, without DFT, the hops that it followed to a saddle cross the crystal in the ab plane at 0.93 eV, which is at best an upper limit. That figure doesn't count as a value. Halfway along, and roughly relaxed by the potential in the smaller cell, one hop whose saddle wasn't reached lies at 0.76 eV. The search broke down there, so that is no result. Every barrier, place, length and energy here, but the perfect crystal's, comes from structures that the learned potential relaxed and DFT didn't. Fixed settings of the search for hops, unless a run says otherwise: BFGS relaxes the defect's forms to 0.015 eV/Å or for 150 steps, whichever comes first. A band starts with 5 to 9 images between its ends, and has springs of 1 eV/Å² and the improved tangent. FIRE moves it to 0.3 eV/Å or for 25 steps, and then, with its top image climbing and looser limits for the others, to 0.04 eV/Å or for 80 steps. A band that passes a resting place is split there. A top image that hasn't settled is then moved on its own, by BFGS. A hop is given up if its ends relax to other places, if over 0.12 eV/Å is left on its top image, or if an atom jumps over 2.2 Å between images. In a larger cell BFGS relaxes each form and saddle to 0.01 eV/Å or for 110 steps, with a saddle kept from moving along its band. Any band still running 120 minutes into the search is stopped, and so is any relaxation at 180 minutes. Within one search, any second potential only recalculates the energies, with no atom moved, and its figures aren't given here.", "In hindsight, the atoms don't move in step in the hop whose moves are 2.99, 0.89 and 0.89 Å, though they're said to move together. At the top of its path, at least one of them has under a third of the fastest one's pace, for the length of its move."]}, "run_times": {"this_calculation": ["The learned potential PET-MAD, relaxations and nudged elastic bands for an interstitial's hops (113 atoms, at least 25 paths, minima and saddles relaxed again with 225 atoms): 1.7 h on 16 vCPUs (AMD EPYC).", "The learned potential PET-OMat, relaxations and nudged elastic bands for an interstitial's hops (113 atoms, at least 11 paths, minima and saddles relaxed again with 225 atoms): 26 min on 16 vCPUs (Intel Xeon).", "Together these used 34 vCPU-hours."]}}